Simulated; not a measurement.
{"formula": "Rb3Na2US6", "space_group": "C2/m", "property": "relaxed structure and formation energy", "method": {"name": "r²SCAN+rVV10", "program": "dft", "known_error": "On compounds of Pa to Cm in our tests, with or without rVV10, it missed over 50 measured formation enthalpies by 0.07 to 0.08 eV per atom and 147 volumes by 2.2% on average. Its competing phases and elements may have used any of our builds. Put on one zero, their energies agreed within 0.13 meV per atom in nine of ten, but about one magnetic run in fifty ended in another state."}, "notes": ["A learned potential took the relaxation's first steps, and DFT finished it. No distortion of lower symmetry was looked for, except any that an order of spins or orbitals brings, so the crystal may be unstable against one.", "The values with spin–orbit coupling rest on a further run, with no atom moved and the spins started along c. All the others leave it out. With Pa to Cm we haven't tested the coupling's effect on the formation energy against measurement, and it can differ much between functionals and between programs.", "The hull is built from a list of measured and predicted phases of these elements, in the same method. Most of those were relaxed by a learned potential and then loosely by DFT, which in a few left the potential's cell as it was.", "In our tests the cohesive energies of Th to Cm missed by up to 1 eV per atom.", "The states at the Fermi level are averaged over about 0.1 eV.", "A label such as Rb1 counts that element's sites, in the structure's order.", "The formation energy is relative to bcc Rb, bcc Na, α-U and orthorhombic S₈.", "Our list of phases has no other structure of this formula, so none was compared.", "Uranium has no stable isotope, so this crystal is radioactive.", "r²SCAN+rVV10 can give a metal moments that are too large, or that the real one lacks, and can choose the wrong order."], "values": {"formation_energy_eV_per_atom": -1.339, "energy_above_hull_meV_per_atom": 88, "cohesive_energy_eV_per_atom": 3.77, "band_gap_eV": 0.0, "states_at_fermi_level_per_eV_per_atom": 0.79, "unenhanced_sommerfeld_coefficient_mJ_per_K2_per_mol_of_atoms": 1.86, "density_g_per_cm3": 3.69, "volume_Å3_per_atom": 27.52, "magnetic_order": "ferromagnetic", "kind_of_order_is_decided_in_this_method": true, "net_moment_μB_per_formula_unit": 1.0, "formation_energy_with_spin_orbit_eV_per_atom": -1.354, "band_gap_with_spin_orbit_eV": 0.0, "states_at_fermi_level_with_spin_orbit_per_eV_per_atom": 0.79, "dimensions_of_bonding": 3, "is_polar": false, "nearest_neighbours_Å": {"U–S": 2.56, "Na–S": 2.89, "Rb–S": 3.23}, "neighbours": {"Rb1": "6 S (4 at 3.23 and 2 at 3.47 Å) [RbS₆ octahedron, angles 69 to 111°]", "Rb2": "6 S (2 at 3.23, 2 at 3.28 and 2 at 3.40 Å) [RbS₆ octahedron, angles 68 to 107°]", "Na": "6 S (2 at 2.89, 2 at 2.93 and 2 at 2.95 Å) [NaS₆ octahedron, angles 76 to 98°]", "U": "6 S at 2.56 Å [US₆ octahedron]", "S1": "1 U at 2.56 Å, 2 Na at 2.95 Å and 3 Rb (2 at 3.28 and 1 at 3.47 Å)", "S2": "1 U at 2.56 Å, 2 Na at 2.89 and 2.93 Å and 3 Rb (2 at 3.23 and 1 at 3.40 Å)"}, "shortest_distances_of_other_pairs_Å": {"Rb–Rb": 3.94}, "lowest_mixture_of_other_formulas": [{"formula": "Na3US4", "space_group": "P2/c", "share_of_atoms": 0.333, "formation_energy_eV_per_atom": -1.58, "structure_is_from": "Alexandria"}, {"formula": "Rb3US4", "space_group": "P2/c", "share_of_atoms": 0.333, "formation_energy_eV_per_atom": -1.603, "structure_is_from": "Alexandria"}, {"formula": "Rb2S3", "space_group": "Cmc2_1", "share_of_atoms": 0.208, "formation_energy_eV_per_atom": -0.976, "structure_is_from": "the Materials Project"}, {"formula": "RbNaS", "space_group": "P4/nmm", "share_of_atoms": 0.125, "formation_energy_eV_per_atom": -1.297, "structure_is_from": "the Materials Project"}], "energy_above_that_mixture_meV_per_atom": 88}, "structure": {"cell": {"a": 7.162, "b": 12.369, "c": 7.803, "beta": 107.19}, "sites": [["Rb", "2a", 0, 0, 0], ["Rb", "4g", 0, 0.3188, 0], ["Na", "4h", 0, 0.1652, 0.5], ["U", "2d", 0, 0.5, 0.5], ["S", "4i", 0.276, 0, 0.7025], ["S", "8j", 0.2128, 0.352, 0.6921]], "relaxed_in": "r²SCAN+rVV10", "before_relaxation": {"source": "a calculated one from the Alexandria database", "space_group": "C2/m", "cell": {"a": 7.329, "b": 12.671, "c": 7.884, "beta": 107.79}, "sites": [["Rb", "2a", 0, 0, 0], ["Rb", "4g", 0, 0.3218, 0], ["Na", "4h", 0, 0.1658, 0.5], ["U", "2d", 0, 0.5, 0.5], ["S", "4i", 0.2789, 0, 0.6983], ["S", "8j", 0.2104, 0.3546, 0.6926]]}}, "notes_on_the_results": {"notes": ["Through its 6 S, Na shares edges with 3 Na and 3 U. Through its 6 S, U shares edges with 6 Na. That count leaves out Rb.", "Its Fermi level lies about 0.2 eV below a gap of about 1.1 eV, with 1 hole between them for every 12 atoms."]}, "run_times": {"relaxation_and_ground_state": ["The learned potential PET-OMat, first guess at the structure, which DFT may not use (12 atoms): 10 s on 4 vCPUs (AMD EPYC).", "r²SCAN+rVV10 single point (12 atoms, 30 k-points, spin-polarised): 28 s on 4 vCPUs (Intel Xeon).", "r²SCAN+rVV10 single point, 16 runs: from 11 s (12 atoms, 100 k-points, light settings) to 2.7 min (48 atoms, 72 k-points, spin-polarised) on 16 vCPUs (Intel Xeon), summing to 9.7 min.", "r²SCAN+rVV10 relaxation (12 atoms, 5×5×5 k-mesh, spin-polarised, 6 steps): 3.5 min on 16 vCPUs (Intel Xeon).", "r²SCAN+rVV10 single point with band energies, 2 runs (12 atoms, 288 k-points, spin-polarised): 32 s (bands at 44 k-points) and 66 s (bands at 215 k-points) on 16 vCPUs (Intel Xeon).", "r²SCAN+rVV10 single point with density of states (12 atoms, 63 k-points, 504-point k-mesh for the density of states, spin-polarised): 41 s on 16 vCPUs (Intel Xeon).", "r²SCAN+rVV10+SOC single point with density of states (12 atoms, 63 k-points, 504-point k-mesh for the density of states): 92 s on 16 vCPUs (Intel Xeon).", "Together these used 4.6 vCPU-hours."]}}